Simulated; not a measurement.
{"material": "amorphous SiO₂/largely crystalline HfO₂ with an oxide layer of 50% Ca and 50% Nb, at 3.6×10¹⁴ cations/cm²", "family": "thinner and thicker dipole layers between amorphous silica and largely crystalline hafnia", "design": {"dopant": "Ca", "codopant": "Nb", "share": 50, "cations": 4}, "added_cations_1e14_per_cm2": {"Ca": 1.81, "Nb": 1.81}, "method": "Learned potentials made this structure. NEP89 quenched the two films, and PET-MAD relaxed them, and then, with every mass set to 25 u, melted the middle of the stack at 5000 K, held it at 3200 K for 4.5 ps, cooled it to 1400 K in 9 ps and then to 100 K, and relaxed it. r²SCAN at 500 eV (PAW, Γ point, dipole correction) then relaxed it for up to 12 steps, towards 0.12 eV/Å. Atoms tagged 0 stayed where the potentials put them, and those tagged 2 moved as one body. The undoped stacks' and crystalline oxides' values were calculated beforehand in the DFT code, with the same PAW files. A threshold shift is the vacuum step of a blank, which is the same stack with a layer of HfO₂, less this stack's. The blank's layer has as many cations as this one. What HSE06 adds to the blank is taken from a blank with eight. No cell was tested for whether bonds still join the silica to the hafnia.", "check_against_measurements": "At this dose the method failed its check. With La, Al and Y, mean shifts from the blank were 0.165 V off, where predicting no shift gives 0.166, though the three came out in the measured order. From the stack with no layer, which wasn't the check's zero, they were 0.05 V off. The measured values were interpolated or scaled from other doses, and the other elements and quantities are unchecked at this one. No measured shift was compared for Ca. No measured shift was compared for Nb.", "limits": "There is no silicon channel, gate metal or fixed charge, and the layer was put at the interface by hand. The potentials have no explicit long-range electrostatics. PET-MAD's energies favour large dipoles more than r²SCAN's do, so it probably exaggerates differences between layers. The slab's free faces can set its gap. The melt's height is fixed by an assumed volume for each oxide, which the added thickness mostly repeats.", "note": "This is one small glass. Its step scatters from glass to glass by 0.6 to 1.2 V, depending on the layer, so only the mean of many is a prediction. A state's shares are as the DFT code divides it among the atoms, and another division would give other shares.", "zero_of_the_shifts": "The blank only adds HfO₂ to HfO₂, which should shift nothing, yet its vacuum step lies 0.21 ± 0.05 V from that of the stack with no layer, for an unknown cause. So the zero of these shifts is unsure by about that much, and those from the blank were mostly more negative than the measured ones.", "threshold_shift_of_all_cells_V": {"mean": -0.224, "standard_error": 0.067, "cells": 128, "mean_from_the_stack_with_no_layer": -0.011}, "r2SCAN": {"vacuum_step_hafnia_less_silica_eV": -1.694, "slab_gap_eV": 4.094, "highest_filled_state_shares": {"O": 0.96, "Si": 0.02, "Hf": 0.02, "Ca": 0.0, "Nb": 0.0}, "lowest_empty_state_shares": {"O": 0.31, "Si": 0.02, "Hf": 0.08, "Ca": 0.0, "Nb": 0.59}, "threshold_shift_V": 0.272, "largest_force_left_eV_per_angstrom": 0.163, "dopants": {"Ca": {"effective_coordination_number": 5.79, "oxygen_bond_angstrom": 2.379, "share_of_its_oxygens_on_Si": 0.23, "share_of_its_oxygens_on_Hf": 0.77}, "Nb": {"effective_coordination_number": 4.91, "oxygen_bond_angstrom": 1.942, "share_of_its_oxygens_on_Si": 0.5, "share_of_its_oxygens_on_Hf": 0.4}}, "Si_O_Si_bridges": 42, "oxygens_on_one_Si": 12, "O_O_bonds": 0}, "HSE06_on_that_structure": {"vacuum_step_hafnia_less_silica_eV": -1.803, "slab_gap_eV": 5.255}, "structure_from_the_learned_potentials": {"cell_angstrom": [10.5, 10.5, 28.0], "elements": "O Si Si Si O O O Si O O O O O O O Si O O Si Si O O Si O O Si O O Si O Si O Si O Si O O O Si O O O O O Si Si O O O Si O O O O Si O O Si O O O O O Si O Si O Si Si Si O O O O Hf O O O Hf Hf O Hf O Hf Hf O O Hf O O O O Hf O O O O Hf Hf O O O Hf O O Hf O O O O Hf O Hf Hf O O Hf Hf Hf O O O O O O O O O Hf O O Hf Hf Hf Hf O O O O Hf O O O O Ca O Nb O O Ca O Nb O O O", "tags": "00010101100101010011101101110001011110000001000010010101011110101100010112121211111222221212111212222222112122211212121121221211112122121122211111111111111", "positions_angstrom": [[7.743, 0.365, 5.628], [9.655, 6.299, 8.246], [7.18, 1.645, 6.503], [9.279, 6.929, 11.354], [1.966, 5.513, 5.83], [2.537, 4.255, 9.561], [10.245, 7.582, 7.462], [2.479, 9.366, 10.364], [1.469, 0.002, 10.912], [6.762, 8.245, 5.433], [7.498, 1.3, 8.081], [9.958, 1.768, 10.779], [8.402, 5.485, 7.596], [6.19, 9.168, 12.348], [0.429, 5.288, 8.168], [9.08, 1.692, 12.16], [3.124, 0.401, 6.854], [3.268, 7.054, 7.592], [5.213, 7.124, 16.05], [2.404, 3.976, 11.132], [8.631, 5.564, 11.819], [9.973, 4.476, 5.876], [4.847, 5.778, 11.417], [4.476, 7.198, 12.084], [5.882, 6.712, 7.421], [1.349, 8.037, 12.733], [8.576, 8.349, 11.653], [7.197, 9.888, 10.091], [1.796, 0.036, 7.724], [5.55, 1.588, 6.303], [4.544, 6.226, 8.179], [1.996, 8.095, 11.253], [3.195, 3.532, 8.271], [9.473, 6.809, 9.761], [10.379, 10.323, 14.25], [10.073, 1.206, 13.378], [0.045, 2.93, 16.869], [1.057, 1.199, 8.619], [6.973, 10.341, 8.63], [4.412, 6.795, 5.294], [4.245, 4.676, 7.796], [9.366, 8.758, 5.442], [4.045, 2.17, 8.379], [3.802, 4.557, 11.714], [7.913, 9.271, 6.022], [8.308, 4.665, 6.199], [7.144, 5.593, 5.395], [2.264, 9.379, 8.77], [7.888, 6.544, 14.238], [2.872, 6.86, 6.014], [5.365, 10.351, 8.272], [4.881, 6.167, 9.804], [7.734, 9.245, 7.671], [4.069, 9.446, 10.678], [6.051, 6.814, 5.809], [2.01, 2.402, 11.058], [7.751, 3.126, 6.173], [7.541, 9.564, 11.607], [0.936, 9.427, 13.408], [3.881, 9.57, 13.263], [2.123, 7.111, 13.834], [1.903, 3.441, 7.259], [0.067, 7.042, 12.398], [0.908, 4.65, 6.736], [1.29, 4.664, 12.084], [4.637, 8.805, 12.073], [0.64, 10.018, 6.753], [0.274, 8.526, 6.262], [4.538, 0.976, 7.421], [0.978, 1.401, 10.283], [1.712, 7.989, 5.624], [8.038, 0.467, 12.166], [0.141, 7.522, 19.144], [2.108, 5.751, 20.885], [9.663, 2.35, 18.569], [10.081, 2.256, 20.678], [1.213, 5.893, 17.253], [2.109, 9.252, 20.888], [7.247, 0.272, 17.37], [4.635, 5.83, 18.623], [7.903, 2.268, 17.15], [1.894, 7.484, 16.135], [0.72, 0.568, 18.771], [3.574, 9.25, 22.285], [6.239, 0.507, 21.183], [7.354, 2.259, 20.886], [4.826, 5.757, 20.701], [6.239, 7.505, 21.184], [0.429, 0.549, 15.573], [4.869, 0.504, 22.658], [5.376, 8.589, 16.878], [7.685, 4.007, 22.702], [9.973, 9.356, 18.553], [6.042, 4.169, 18.806], [0.797, 3.945, 19.025], [7.351, 9.257, 20.888], [9.101, 9.39, 14.582], [3.574, 2.25, 22.285], [8.831, 2.256, 22.266], [10.123, 7.506, 22.633], [7.683, 0.508, 22.701], [10.08, 5.755, 20.678], [3.573, 5.751, 22.283], [4.826, 9.256, 20.702], [2.76, 2.106, 16.757], [1.92, 0.312, 17.012], [2.426, 7.5, 22.702], [8.722, 6.066, 17.098], [2.426, 4.001, 22.701], [4.87, 7.502, 22.658], [0.994, 0.501, 21.166], [3.704, 6.581, 16.119], [4.81, 9.623, 15.022], [0.994, 4.0, 21.163], [3.326, 7.435, 18.577], [2.426, 0.5, 22.706], [10.159, 5.677, 18.547], [8.831, 5.754, 22.266], [1.853, 3.888, 17.047], [8.402, 9.001, 17.216], [10.125, 4.002, 22.634], [1.858, 4.483, 15.034], [10.122, 0.505, 22.634], [4.87, 4.004, 22.659], [0.813, 8.918, 17.099], [4.827, 2.257, 20.702], [2.997, 9.41, 15.887], [8.742, 0.519, 18.789], [4.515, 8.997, 18.702], [3.434, 4.3, 18.21], [2.109, 2.249, 20.887], [8.824, 7.635, 15.582], [0.994, 7.502, 21.163], [8.83, 9.255, 22.266], [7.383, 4.42, 17.253], [7.353, 5.756, 20.886], [6.074, 0.465, 15.732], [8.73, 4.142, 18.773], [7.684, 7.505, 22.7], [6.239, 4.006, 21.184], [10.079, 9.255, 20.678], [5.983, 0.312, 18.86], [5.972, 5.95, 16.867], [0.118, 6.967, 15.168], [4.38, 2.178, 18.474], [6.12, 5.201, 12.29], [0.854, 5.376, 13.812], [7.361, 4.09, 15.159], [9.75, 4.598, 14.112], [9.21, 2.569, 15.106], [3.356, 0.072, 18.408], [7.678, 4.872, 13.369], [5.599, 7.787, 14.65], [8.302, 2.988, 12.708], [5.919, 7.463, 19.177]]}, "structure_after_r2SCAN": {"cell_angstrom": [10.5, 10.5, 28.0], "elements": "O Si Si Si O O O Si O O O O O O O Si O O Si Si O O Si O O Si O O Si O Si O Si O Si O O O Si O O O O O Si Si O O O Si O O O O Si O O Si O O O O O Si O Si O Si Si Si O O O O Hf O O O Hf Hf O Hf O Hf Hf O O Hf O O O O Hf O O O O Hf Hf O O O Hf O O Hf O O O O Hf O Hf Hf O O Hf Hf Hf O O O O O O O O O Hf O O Hf Hf Hf Hf O O O O Hf O O O O Ca O Nb O O Ca O Nb O O O", "tags": "00010101100101010011101101110001011110000001000010010101011110101100010112121211111222221212111212222222112122211212121121221211112122121122211111111111111", "positions_angstrom": [[7.743, 0.365, 5.628], [9.655, 6.299, 8.246], [7.18, 1.645, 6.503], [9.114, 6.761, 11.329], [1.966, 5.513, 5.83], [2.502, 4.204, 9.571], [10.245, 7.582, 7.462], [2.373, 9.285, 10.363], [1.335, -0.102, 10.902], [6.762, 8.245, 5.433], [7.498, 1.3, 8.081], [9.98, 1.755, 10.802], [8.402, 5.485, 7.596], [6.05, 9.259, 12.378], [0.429, 5.288, 8.168], [9.104, 1.536, 12.161], [3.124, 0.401, 6.854], [3.268, 7.054, 7.592], [5.062, 6.872, 16.064], [2.396, 3.866, 11.136], [8.535, 5.333, 11.721], [9.973, 4.476, 5.876], [4.822, 5.724, 11.418], [4.477, 7.152, 12.074], [5.882, 6.712, 7.421], [1.241, 7.777, 12.586], [8.243, 8.074, 11.657], [7.146, 9.836, 10.083], [1.796, 0.036, 7.724], [5.55, 1.588, 6.303], [4.544, 6.226, 8.179], [1.856, 7.939, 11.098], [3.195, 3.532, 8.271], [9.406, 6.78, 9.751], [10.394, 10.083, 14.183], [10.086, 1.02, 13.38], [-0.147, 2.491, 16.935], [1.057, 1.199, 8.619], [6.973, 10.341, 8.63], [4.412, 6.795, 5.294], [4.245, 4.676, 7.796], [9.366, 8.758, 5.442], [4.045, 2.17, 8.379], [3.765, 4.514, 11.709], [7.913, 9.271, 6.022], [8.308, 4.665, 6.199], [7.144, 5.593, 5.395], [2.264, 9.379, 8.77], [7.879, 6.37, 14.233], [2.872, 6.86, 6.014], [5.365, 10.351, 8.272], [4.878, 6.134, 9.805], [7.734, 9.245, 7.671], [3.934, 9.42, 10.762], [6.051, 6.814, 5.809], [2.1, 2.266, 11.021], [7.751, 3.126, 6.173], [7.427, 9.443, 11.598], [0.9, 9.172, 13.307], [3.72, 9.382, 13.355], [2.059, 6.737, 13.501], [1.903, 3.441, 7.259], [-0.115, 6.892, 12.346], [0.908, 4.65, 6.736], [1.24, 4.412, 12.126], [4.535, 8.758, 12.123], [0.64, 10.018, 6.753], [0.274, 8.526, 6.262], [4.538, 0.976, 7.421], [0.98, 1.34, 10.284], [1.712, 7.989, 5.624], [8.14, 0.256, 12.13], [-0.146, 7.201, 19.184], [1.754, 5.417, 20.952], [9.362, 2.019, 18.622], [9.727, 1.922, 20.745], [0.952, 5.508, 17.397], [1.754, 8.918, 20.954], [6.995, -0.035, 17.4], [4.433, 5.469, 18.671], [7.678, 1.946, 17.159], [1.801, 7.2, 16.666], [0.388, 0.284, 18.878], [3.22, 8.916, 22.352], [5.884, 0.173, 21.25], [7.0, 1.924, 20.953], [4.472, 5.422, 20.768], [5.884, 7.171, 21.25], [0.475, 0.256, 15.512], [4.515, 0.17, 22.725], [5.204, 8.295, 16.966], [7.33, 3.673, 22.769], [9.664, 9.06, 18.634], [5.764, 3.877, 18.826], [0.47, 3.589, 19.099], [6.997, 8.923, 20.955], [9.106, 9.163, 14.553], [3.22, 1.916, 22.352], [8.477, 1.921, 22.333], [9.769, 7.172, 22.7], [7.329, 0.174, 22.768], [9.725, 5.42, 20.745], [3.219, 5.416, 22.35], [4.472, 8.922, 20.769], [2.59, 1.813, 16.873], [1.662, 0.07, 17.152], [2.072, 7.166, 22.768], [8.544, 5.776, 17.08], [2.072, 3.666, 22.768], [4.515, 7.168, 22.725], [0.64, 0.166, 21.233], [3.524, 6.378, 16.029], [4.553, 9.373, 15.137], [0.64, 3.666, 21.23], [2.985, 7.181, 18.474], [2.072, 0.166, 22.773], [9.866, 5.345, 18.617], [8.477, 5.42, 22.332], [1.601, 3.54, 17.108], [8.209, 8.742, 17.172], [9.77, 3.668, 22.701], [1.73, 4.17, 15.134], [9.768, 0.171, 22.7], [4.515, 3.67, 22.726], [0.548, 8.712, 17.241], [4.473, 1.923, 20.769], [2.826, 9.148, 16.145], [8.412, 0.199, 18.877], [4.243, 8.757, 18.732], [3.143, 4.027, 18.298], [1.755, 1.915, 20.954], [8.875, 7.417, 15.562], [0.639, 7.167, 21.23], [8.476, 8.921, 22.333], [7.179, 4.157, 17.198], [6.999, 5.422, 20.953], [5.754, 0.248, 15.842], [8.434, 3.831, 18.769], [7.33, 7.171, 22.767], [5.884, 3.672, 21.251], [9.725, 8.921, 20.745], [5.7, -0.043, 18.897], [5.736, 5.642, 16.892], [0.218, 6.775, 15.275], [4.176, 1.893, 18.517], [6.072, 5.107, 12.314], [0.883, 5.173, 13.86], [7.309, 3.883, 15.154], [9.686, 4.48, 14.06], [9.123, 2.372, 15.067], [3.05, -0.187, 18.613], [7.662, 4.714, 13.335], [5.496, 7.595, 14.705], [8.26, 2.781, 12.746], [5.561, 7.143, 19.242]]}, "run_times": ["melt and quench of 2 cells with the learned potential PET-MAD, 64 runs (155 atoms): 2,238 to 5,243 s each on 4 vCPUs (AMD EPYC, Intel Xeon).", "r²SCAN relaxation, 128 runs (155 atoms): 98 to 640 s each on 16 vCPUs (AMD EPYC, Intel Xeon).", "HSE06 single point, 4 runs (155 atoms): 400 to 647 s each on 16 vCPUs (AMD EPYC)."]}